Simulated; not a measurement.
{"fragment": "CH3", "formula": "CH3", "face": "tetragonal MoSi₂(112)", "about": "Part of a network of reactions for the thermal atomic layer deposition of MoSi2 on itself. The slab was cut from the crystal at rev-vdW-DF2's lattice (a = 3.215, c = 7.867 Å), and is 8.3 Å thick, with its lowest 57% of atoms held and Si outermost. In rev-vdW-DF2 it had the lowest surface energy of 19 endings of 9 low-index faces that aren't polar, each in its smallest cell, at chemical potentials midway between those of the film's equilibria with its two neighbouring solids. In rev-vdW-DF2's tests of this slab with Cl, CO and an adatom, a finer k-mesh than the energies' moved an energy of adsorption by up to 0.02 eV (1.8%), a wider cell (where the site was the same) by 0.03 eV (2.3%), and more held layers by 0.09 eV (7.4%), where the percentages are of those energies' mean size. Its outer atoms shift off their symmetric places, in patterns that lie within 0.02 eV a cell of one another. The film is taken to be this form of the crystal, though it may grow in another, or be amorphous.", "method": "Plane-wave PAW DFT. rev-vdW-DF2 made the structures and vibrations, from starts that learned potentials proposed, and r²SCAN+rVV10, optB88-vdW and RPBE are single points on those structures. optB88-vdW is close kin to rev-vdW-DF2, so their agreement shows little, and RPBE has no dispersion, so it binds large fragments too weakly. A star marks what is adsorbed. Each fragment is alone in its cell on a clean face, where a film that grows is crowded and rough. Energies are electronic, with no zero-point energy unless they say so. The slab is Mo24Si60, with its lowest 48 atoms held, in a cell of 1.24 nm² by 25 Å, with a dipole correction. Its k-mesh is 2×2 shifted for structures and 3×3 for energies, which are extrapolated from a Gaussian smearing of 0.2 eV. Each energy had a search for lower electronic states. rev-vdW-DF2's also tested for a magnet, and the other methods have spin only where it found one. Free molecules and solids were relaxed in rev-vdW-DF2 too, in cells and meshes of their own, and each method has one cutoff for them and the slab. Atoms count as bonded within 1.22 times the sum of their covalent radii plus 0.1 Å, and hollows of different stacking aren't told apart. Wavenumbers are with the slab held still, so by the reduced mass the stretch of a bond to one of its atoms is too low, by up to about half where that atom is much the lighter.", "search": "The learned potential PET-MAD relaxed 32 starts, which were made by docking it at random sites. It then tried 16 changes to the lowest. Another learned potential relaxed 96 more starts. DFT relaxed 2 of the proposed structures.", "known_errors": ["Against 9 binding energies of H, O and small molecules on Ru, Rh and Ir, derived from measurements, the mean absolute error was 0.33 eV (29% of the mean size) in rev-vdW-DF2, 0.49 (43%) in r²SCAN+rVV10, 0.33 (29%) in optB88-vdW and 0.29 (25%) in RPBE. In rev-vdW-DF2, all of them were too strong. RPBE's error is mostly that of NH₃ and two alkanes, which it binds too weakly or not at all. In rev-vdW-DF2, 7 differences between them of over 0.2 eV (0.61 on average) were 25% off, and 100% had the right sign. So rev-vdW-DF2 missed our pass mark (0.2 eV and 25%, with differences under 50% off and 85% right in sign). Trends between faces are barely tested. No measured case had a halogen, a precursor or a large ligand, or was on Mo or a compound.", "A random 75 early fragments were searched again, about three times as hard and from another seed. In rev-vdW-DF2 that found a state over 0.1 eV lower (3% of a mean formation energy) in 6 of them, by at most 0.8 eV. The larger ones among them had had about 50 to 65 starts on PET-MAD, where later ones have 112."], "adsorption_energy_eV": {"reaction": "CH3(g) → CH3*", "unpaired_electrons_in_the_gas": 1, "rev-vdW-DF2": -2.84, "r²SCAN+rVV10": -2.8, "optB88-vdW": -2.82, "RPBE": -2.48, "range": "0.36 eV, 13% of their mean size (0.04 eV without RPBE)", "signs": "agree"}, "formation_energy_eV": {"reaction": "CH4(g) → CH3* + 0.5 H2(g)", "rev-vdW-DF2": -0.38, "r²SCAN+rVV10": -0.45, "optB88-vdW": -0.41, "RPBE": -0.11, "range": "0.34 eV, 101% of their mean size (0.07 eV without RPBE)", "signs": "agree"}, "desorption": {"about": "Whole, by detailed balance with an ideal gas, assuming that every collision sticks with no barrier, on 15 sites a nm². It may react sooner. The adsorbate's atoms vibrate harmonically on a rigid slab, with imaginary modes and those under 50 cm⁻¹ raised to that, which understates the entropy of what is loosely bound.", "°C": [200, 300, 400], "rev-vdW-DF2_zero_point_change_on_adsorbing_eV": 0.16, "free_energy_of_adsorption_at_10_Pa_eV": {"rev-vdW-DF2": [-1.6, -1.36, -1.13], "r²SCAN+rVV10": [-1.56, -1.32, -1.09], "optB88-vdW": [-1.58, -1.34, -1.11], "RPBE": [-1.24, -1.01, -0.77]}, "log10_rate_constant_per_s": {"rev-vdW-DF2": [-12.7, -7.7, -4.2], "r²SCAN+rVV10": [-12.3, -7.3, -3.9], "optB88-vdW": [-12.5, -7.5, -4.1], "RPBE": [-8.9, -4.6, -1.5], "range": [3.8, 3.1, 2.7], "range_without_RPBE": [0.4, 0.4, 0.3]}}, "in_rev-vdW-DF2": {"bonded": "C to 1 Si", "bonds_to_the_slab_Å": {"C1–Si(s)": [1.9]}, "own_bonds_Å": {"C1–H2": 1.1, "C1–H3": 1.1, "C1–H4": 1.1}, "bader_charge_e": -0.63, "bader_charges_e": {"C1": -0.69, "H2": 0.02, "H3": 0.02, "H4": 0.02}, "work_function_eV": {"clean": 4.58, "with_it": 4.44}, "largest_move_of_a_slab_atom_Å": 0.16, "wavenumbers_cm-1": "113 122 145 522 723 740 1204 1392 1394 2930 3013 3025", "poses_and_their_eV_above_it_on_the_structures_mesh": [["C to 1 Si", 0.0], ["C to 1 Si", 0.67]], "structure_Å": "C1 0.00 0.00 2.06; H2 1.02 -0.14 2.43; H3 -0.35 1.00 2.37; H4 -0.66 -0.77 2.49; Si(s) 0.02 -0.09 0.16"}, "run_times": ["a search for a fragment's poses with the learned potential PET-MAD (88 atoms): 159 s on 16 vCPUs (AMD EPYC).", "relaxations with a learned potential, and not DFT (88 atoms): 8 s on one shared H100.", "rev-vdW-DF2 relaxation of a slab, 3 runs (84 to 88 atoms): 23 to 141 s each on 16 vCPUs (AMD EPYC).", "rev-vdW-DF2 single point on a slab, with a search for lower electronic states, 3 runs (84 to 88 atoms): 16 to 313 s each on 16 vCPUs (AMD EPYC).", "r²SCAN+rVV10 single point on a slab, with a search for lower electronic states, 2 runs (84 to 88 atoms): 92 to 148 s each on 16 vCPUs (AMD EPYC).", "optB88-vdW single point on a slab, with a search for lower electronic states, 2 runs (84 to 88 atoms): 29 to 62 s each on 16 vCPUs (AMD EPYC).", "RPBE single point on a slab, with a search for lower electronic states, 2 runs (84 to 88 atoms): 41 to 52 s each on 16 vCPUs (AMD EPYC, Intel Xeon).", "rev-vdW-DF2 force constants of an adsorbate by finite differences in the DFT code (88 atoms): 327 s on 16 vCPUs (AMD EPYC)."]}